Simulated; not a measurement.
{"formula": "Sr2CuAu4Ga3", "space_group": "P-4m2", "property": "orbital make-up of the electronic states", "method": {"name": "r²SCAN, with Löwdin's projections of the states", "program": "our DFT code", "known_error": "In our tests on 61 crystals, our DFT code and VASP agreed within 0.05 eV on a centre and 1 point on a share nine times in ten, but another choice of orbitals often changes a share by 10 to 60% of itself, and typically moves a centre by 0.1 eV, or by 0.3 for an early metal's d and 0.7 for a metal's p."}, "notes": ["Our DFT code projects the states on free atoms' orbitals, made orthogonal by Löwdin's method, and our own script averages over energy, so counts and shares are approximate.", "A shell's centre is the mean energy of the middle 80% of its filled states, over all its element's atoms, and its marks are the means around their 10% and 90% points. Its count includes its share of the bonds, so a formally empty shell has one too.", "Energies are from the Fermi level, and states are counted down to −12 eV, or −17 for Ga 4s and Ga 4p. A shell may have gaps between its marks, so its centre is a mean and needn't be a level. Weight in a distant band can pull a mark far out, and the centre too.", "Densities of states are of both spins, and are converged to about 5%, except beside narrow peaks and in dips. Those at the Fermi level are averaged over about 0.1 eV, so beside a steep edge they take in its tail.", "The rest of the states lies in shells that aren't named, such as most elements' outer s, or in no orbital, as between the atoms. Most metals' empty p shells aren't projected on, so their neighbours' counts and shares take in part of that weight.", "The empty d shell of Sr is projected on for the shares, and not for the counts.", "The d shell of Sr is wide enough to take in part of the neighbours' states, so its weight at the Fermi level can be too high.", "These states are calculated without spin–orbit coupling, which would split Au 5d."], "structure": {"cell": {"a": 4.513, "c": 10.347}, "sites": [["Sr", "2g", 0, 0.5, 0.2448], ["Cu", "1a", 0, 0, 0], ["Au", "1c", 0.5, 0.5, 0.5], ["Au", "1d", 0, 0, 0.5], ["Au", "2g", 0, 0.5, 0.8744], ["Ga", "1b", 0.5, 0.5, 0], ["Ga", "2g", 0, 0.5, 0.6269]], "relaxed_in": "r²SCAN", "starting_structure": "a calculated one from the Alexandria database"}, "values": {"filled_shells": {"Cu 3d": {"electrons_per_atom": 9.8, "centre_eV": -2.42, "lower_mark_eV": -3.9, "upper_mark_eV": -1.9}, "Au 5d": {"electrons_per_atom": 9.6, "centre_eV": -5.05, "lower_mark_eV": -6.0, "upper_mark_eV": -3.7}, "Ga 4s": {"electrons_per_atom": 1.5, "centre_eV": -6.4, "lower_mark_eV": -8.8, "upper_mark_eV": -1.4}, "Ga 4p": {"electrons_per_atom": 2.6, "centre_eV": -2.99, "lower_mark_eV": -6.1, "upper_mark_eV": -0.3}}, "states_at_the_fermi_level_per_eV_per_atom": 0.44, "mean_states_per_eV_per_atom_in_ranges_from_the_fermi_level": {"−1.5 to 0 eV": 0.38, "−0.3 to 0 eV": 0.41, "0 to 0.3 eV": 0.45, "0 to 1.5 eV": 0.39}, "shares_at_the_fermi_level_percent": {"Ga 4p": 48, "Sr 4d": 21, "Au 5d": 9, "Ga 4s": 4, "Cu 3d": 2, "the rest": 15}, "states_at_the_fermi_level_per_eV_per_atom_of_its_element": {"Sr 4d": 0.47, "Cu 3d": 0.096, "Au 5d": 0.1, "Ga 4s": 0.06, "Ga 4p": 0.71}}, "ground_state": {"method": "r²SCAN", "program": "our DFT code", "energy_above_hull_meV_per_atom": 30, "magnetic_order": "none"}, "notes_on_the_results": {"notes": ["Within 1.5 eV of the Fermi level the density of states, per eV and atom and averaged over about 0.1 eV, is highest (0.47) at −0.85 eV. Within 1.5 eV of the Fermi level it is lowest (0.29) at −1.40 eV."]}, "run_times": {"this_property": ["Our DFT code, r²SCAN single point with density of states, 2 runs (10 atoms, 256 k-points, 1,575-point k-mesh for the density of states): 40 to 52 s each on 16 vCPUs (AMD EPYC).", "Of these, the runs added for the analysis of the shells (methods run: r²SCAN) used 14 vCPU-minutes.", "Of these, the runs added for the analysis of the Fermi level (methods run: r²SCAN) used 11 vCPU-minutes.", "A calculation may also rest on runs that weren't added for it."]}}